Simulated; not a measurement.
{"material": "Mg on Ga₂AsP(110)", "family": "semiconductors under one contact", "design": {"semiconductor": "Ga2AsP", "face": "(110)", "contact": "Mg"}, "name": "Mg on Ga₂AsP(110)", "semiconductor": "Ga2AsP", "semiconductor_face": "(110)", "contact": "Mg", "contact_structure": "hcp", "contact_space_group": "P6_3/mmc", "spin": "none, so any magnetic order is left out", "terminating_element": null, "segregated_element": null, "method": "Periodic cells of alternating semiconductor and contact, each with two interfaces and its own orientation of the contact, which takes the strain. The learned potential PET-MAD chose each cell's endings and arrangement. Our DFT code then relaxed all but the semiconductor's middle in r²SCAN (PAW, 480 eV). A barrier joins r²SCAN's Fermi level to the bulk's HSE06 band edges through the electrostatic potential in that middle, with spin–orbit coupling in the valence edge. It and the interface energy are means of the cell's two interfaces. The interface energy is against the bulk semiconductor and the strained contact, whose strain energy is the learned potential's, at the chemical potentials given, which are in the middle of any range that is left free, and against the pure element for any added atoms. That with no reservoir has each cell at the potentials that favour it least, of those that the two crystals allow with the difference between the two mixed elements held as given. A relaxation has settled once its forces are under 0.12 eV/Å and the next step promises under 0.03 eV, or once they are under 0.35 eV/Å and two steps have gained under 0.03 eV.", "check_against_measurements": {"summary": "The calculated electron barriers were compared with 84 published values, for cleanly laid metals and a few silicides on 16 semiconductors, and their difference between two semiconductors under one contact was 0.42 eV off (root mean square), or 0.38 eV without two partly finished cases. Diamond, SiC, GaN and ZnO were then set aside, as their barriers had been 0.6 to 1.2 eV off in separate checks of changing the contact, and on the other eleven it was 0.30 eV off, against 0.58 eV for predicting none, with barriers that were 0.16 eV too low on average, and nearly 0.4 eV on ZnS, ZnTe and CdTe. The difference between two contacts on one III–V crystal was worse than predicting none, and so was that between two nitrides or other such compounds on Si or Ge. On Ge, counting a later comparison, six of the seven contacts that were calculated under 0.35 eV measure 0.49 to 0.60. The ordered alloys, InAs, GaSb, AlSb, AlP, BP, BAs, BeTe, CdSe, the polar faces of CdS, compound contacts on any of these but Si and Ge, hole barriers, interface energies and the effect of changing the face are unchecked.", "properties": {"electron barrier": {"bar": "missed, with an error in a change of 0.42 eV, against a bar of 0.40 and 1.50 for predicting no change, once two partly finished cases are counted", "least_change_taken_as_resolved": "0.45 eV"}}, "failed": {"a barrier's change between two contacts on one III–V crystal": "an error in a change of 0.22 eV, against a bar of 0.40 and 0.17 for predicting no change", "a barrier's change between two nitrides or other such compounds on Si or Ge": "an error in a change of 0.36 eV, against a bar of 0.40 and 0.26 for predicting no change"}}, "notes": ["arsenic's chemical potential is against its layers as r²SCAN relaxed them, which lie much further apart than in grey arsenic", "every interface is clean and at 0 K; the search lets the outer 3 to 4 Å of each crystal mix, which for a reactive metal can take up most or all of the contact, as that may be only 11 Å thick", "the search is short and can miss the lowest arrangement, and the barriers have no image lowering or band bending", "the k-mesh is shifted to leave out the zone's centre, so states at a band's very edge aren't sampled; a negative barrier means that the Fermi level lies in the band, and its size is rough", "VASP supplied the band edges' small steps from the k-mesh to the true extrema, and the spin–orbit shift", "the two mixed elements' chemical potentials differ as the energies of formation of GaAs and GaP do, or as nearly as the contact allows", "Ga₂AsP is an ordered crystal, which stands for the alloy with equal parts"], "caution": "Some of these results are doubtful; see the notes after them.", "electron_barrier_eV": 1.03, "hole_barrier_eV": 0.78, "hse06_band_gap_eV": 1.81, "interface_energy_J_per_m2": -0.07, "interface_energy_with_no_reservoir_J_per_m2": 0.13, "values_are": "means over the cells", "cells_without_a_result": 0, "barrier_standard_error_eV": 0.07, "barrier_standard_error_is": "from the difference between a cell's two interfaces", "chemical_potentials_against_the_elements_eV": {"Ga": -0.44, "As": -0.44, "P": -0.59, "Mg": 0.0}, "cells": [{"contact_face": "(0001)", "contact_strains_percent": [0.9, -1.2], "area_angstrom2": 87.4, "formula": "As31Ga52Mg70P28", "electron_barrier_eV": 1.03, "hole_barrier_eV": 0.77, "interface_energy_J_per_m2": -0.14, "k_mesh": [6, 2, 1], "largest_force_eV_per_angstrom": 0.064, "relaxation_settled": true, "thickest_mixed_layer_angstrom": 3.6, "contact_atoms": 70, "contact_atoms_over_3.6_angstrom_from_the_semiconductors": 42, "structure_from_the_learned_potential": {"lattice_angstrom": [[0.0, 5.561, 0.0], [-15.722, 0.0, 0.0], [1.688, -2.208, 45.622]], "species": ["Mg", "Mg", "Mg", "Mg", "Mg", "Mg", "Mg", "Mg", "Mg", "Mg", "As", "As", "Mg", "Mg", "Mg", "Mg", "Mg", "Mg", "Mg", "Mg", "P", "P", "Ga", "P", "Mg", "Ga", "P", "Mg", "Ga", "Ga", "As", "Ga", "As", "As", "As", "Ga", "P", "P", "P", "P", "Ga", "Ga", "Ga", "Ga", "Ga", "Ga", "Ga", "Ga", "As", "As", "As", "As", "Ga", "P", "Ga", "P", "Ga", "P", "Ga", "P", "As", "Ga", "As", "Ga", "As", "Ga", "As", "Ga", "Ga", "P", "Ga", "P", "Ga", "P", "Ga", "P", "As", "Ga", "As", "Ga", "As", "Ga", "As", "Ga", "Ga", "P", "Ga", "P", "Ga", "P", "Ga", "P", "As", "Ga", "As", "Ga", "As", "Ga", "As", "Ga", "Ga", "P", "Ga", "P", "Ga", "P", "Ga", "P", "As", "As", "As", "As", "Ga", "Ga", "Ga", "Ga", "Ga", "Ga", "Ga", "P", "Ga", "P", "P", "P", "Mg", "Ga", "Mg", "As", "Ga", "As", "As", "As", "Mg", "Mg", "Mg", "Mg", "Mg", "Mg", "Mg", "Mg", "As", "Mg", "Mg", "Mg", "Mg", "Mg", "Mg", "Mg", "Mg", "Mg", "Mg", "Mg", "Mg", "Mg", "Mg", "Mg", "Mg", "Mg", "Mg", "Mg", "Mg", "Mg", "Mg", "Mg", "Mg", "Mg", "Mg", "Mg", "Mg", "Mg", "Mg", "Mg", "Mg", "Mg", "Mg", "Mg", "Mg", "Mg", "Mg", "Mg", "Mg"], "cartesian_positions_angstrom": [[-15.651, 4.031, -19.058], [-13.862, 1.001, -19.184], [-10.767, 0.899, -18.715], [-12.488, 3.717, -18.73], [-9.204, 3.606, -18.464], [-2.938, 3.819, -18.552], [-1.186, 1.205, -18.632], [-7.587, 0.936, -18.536], [-6.03, 3.68, -18.396], [-4.351, 1.029, -18.452], [-14.674, 2.486, -17.204], [-11.78, 5.024, -16.496], [-14.47, 5.367, -16.386], [-9.263, 5.8, -16.132], [-5.935, 5.608, -16.017], [-2.114, 5.448, -16.049], [-12.176, 2.433, -15.687], [-3.909, 2.896, -15.494], [-7.704, 3.022, -15.342], [-0.034, 2.937, -14.832], [-9.837, 1.864, -14.127], [-5.698, 1.705, -13.945], [-3.942, 5.47, -13.936], [-2.006, 1.525, -13.856], [-11.733, 5.662, -13.852], [-0.021, 5.591, -13.866], [-13.844, 1.565, -13.766], [-7.831, 0.35, -13.564], [-9.836, 2.736, -11.819], [-5.835, 2.774, -11.758], [-11.788, 4.153, -11.828], [-1.982, 2.776, -11.772], [-3.914, 4.255, -11.794], [-7.841, 4.126, -11.802], [-0.003, 4.216, -11.807], [-13.753, 2.742, -11.724], [-9.814, 1.345, -9.874], [-5.888, 1.381, -9.833], [-1.962, 1.426, -9.82], [-13.751, 1.379, -9.796], [-11.787, 5.57, -9.848], [-7.847, 5.562, -9.826], [-3.914, 5.646, -9.798], [-0.008, 5.64, -9.815], [-9.823, 2.714, -7.901], [-5.895, 2.736, -7.866], [-13.746, 2.733, -7.847], [-1.957, 2.756, -7.845], [-3.928, 4.176, -7.86], [-11.78, 4.161, -7.866], [-15.713, 4.178, -7.865], [-7.861, 4.159, -7.85], [-11.782, 0.038, -5.899], [-13.752, 1.385, -5.89], [-7.865, 0.045, -5.892], [-9.824, 1.39, -5.911], [-3.932, 0.049, -5.89], [-5.896, 1.389, -5.901], [0.004, 0.049, -5.892], [-1.964, 1.389, -5.897], [-11.791, 4.171, -3.931], [-13.756, 2.732, -3.931], [-7.861, 4.171, -3.931], [-9.826, 2.732, -3.931], [-3.93, 4.171, -3.931], [-5.896, 2.732, -3.931], [0.0, 4.171, -3.931], [-1.965, 2.732, -3.931], [-11.791, 0.049, -1.965], [-13.756, 1.39, -1.965], [-7.861, 0.049, -1.965], [-9.826, 1.39, -1.965], [-3.93, 0.049, -1.965], [-5.896, 1.39, -1.965], [0.0, 0.049, -1.965], [-1.965, 1.39, -1.965], [-11.791, 4.171, 0.0], [-13.756, 2.732, 0.0], [-7.861, 4.171, 0.0], [-9.826, 2.732, 0.0], [-3.93, 4.171, 0.0], [-5.896, 2.732, 0.0], [0.0, 4.171, 0.0], [-1.965, 2.732, 0.0], [-11.791, 0.049, 1.965], [-13.756, 1.39, 1.965], [-7.861, 0.049, 1.965], [-9.826, 1.39, 1.965], [-3.93, 0.049, 1.965], [-5.896, 1.39, 1.965], [0.0, 0.049, 1.965], [-1.965, 1.39, 1.965], [-11.791, 4.171, 3.931], [-13.756, 2.732, 3.931], [-7.861, 4.171, 3.931], [-9.826, 2.732, 3.931], [-3.93, 4.171, 3.931], [-5.896, 2.732, 3.931], [0.0, 4.171, 3.931], [-1.965, 2.732, 3.931], [-11.789, 0.042, 5.897], [-13.761, 1.379, 5.877], [-7.85, 0.016, 5.93], [-9.819, 1.365, 5.861], [-3.944, 0.03, 5.918], [-5.898, 1.381, 5.898], [-0.012, 0.059, 5.883], [-1.98, 1.388, 5.891], [-15.728, 4.19, 7.855], [-11.794, 4.149, 7.862], [-3.943, 4.162, 7.917], [-7.856, 4.125, 7.923], [-1.972, 2.763, 7.825], [-13.769, 2.76, 7.797], [-9.826, 2.694, 7.805], [-5.894, 2.684, 7.883], [-15.722, 5.653, 9.794], [-3.915, 5.625, 9.881], [-11.829, 5.629, 9.792], [-1.966, 1.433, 9.791], [-7.867, 5.608, 9.883], [-9.844, 1.344, 9.731], [-13.766, 1.44, 9.766], [-5.897, 1.372, 9.866], [-9.876, 2.971, 11.554], [-1.882, 2.603, 11.845], [-5.91, 2.885, 11.846], [-15.706, 4.309, 11.883], [-13.78, 2.594, 11.842], [-3.759, 4.453, 12.08], [-11.968, 4.47, 12.004], [-7.912, 4.612, 12.214], [-1.755, 5.585, 13.601], [-13.847, 5.587, 13.564], [-10.037, 5.595, 13.664], [-5.785, 5.227, 13.784], [-11.9, 2.568, 13.959], [-15.611, 2.583, 13.988], [-8.5, 2.749, 14.188], [-3.265, 2.733, 14.195], [-5.878, 2.226, 14.564], [-10.527, 1.605, 16.472], [-4.342, 1.356, 16.681], [-12.19, 4.469, 16.366], [-13.76, 1.671, 16.376], [-1.265, 1.617, 16.505], [-15.339, 4.482, 16.371], [-9.085, 4.362, 16.635], [-2.716, 4.376, 16.628], [-5.896, 4.117, 16.696], [-7.436, 1.345, 16.67], [-1.175, 3.385, 19.142], [-15.348, 0.629, 19.021], [-4.314, 3.315, 19.239], [-2.743, 0.57, 19.24], [-7.487, 3.311, 19.216], [-5.9, 0.53, 19.265], [-10.649, 3.386, 19.099], [-9.064, 0.57, 19.194], [-13.778, 3.434, 18.999], [-12.204, 0.629, 19.0], [-1.213, 1.592, 21.76], [-15.375, 4.389, 21.633], [-4.343, 1.537, 21.878], [-2.776, 4.336, 21.845], [-7.477, 1.528, 21.842], [-5.898, 4.3, 21.857], [-10.615, 1.558, 21.653], [-9.028, 4.328, 21.765], [-13.796, 1.587, 21.558], [-12.191, 4.354, 21.59], [-1.176, 3.38, 24.425], [-15.385, 0.591, 24.249], [-4.304, 3.34, 24.519], [-2.773, 0.58, 24.48], [-7.46, 3.306, 24.455], [-5.911, 0.551, 24.5], [-10.594, 3.325, 24.213], [-9.091, 0.551, 24.421], [-13.81, 3.442, 24.075], [-12.245, 0.664, 24.079]]}, "structure_relaxed_in_r2scan": {"lattice_angstrom": [[0.0, 5.561, 0.0], [-15.722, 0.0, 0.0], [1.76, -2.207, 45.755]], "species": ["Mg", "Mg", "Mg", "Mg", "Mg", "Mg", "Mg", "Mg", "Mg", "Mg", "As", "As", "Mg", "Mg", "Mg", "Mg", "Mg", "Mg", "Mg", "Mg", "P", "P", "Ga", "P", "Mg", "Ga", "P", "Mg", "Ga", "Ga", "As", "Ga", "As", "As", "As", "Ga", "P", "P", "P", "P", "Ga", "Ga", "Ga", "Ga", "Ga", "Ga", "Ga", "Ga", "As", "As", "As", "As", "Ga", "P", "Ga", "P", "Ga", "P", "Ga", "P", "As", "Ga", "As", "Ga", "As", "Ga", "As", "Ga", "Ga", "P", "Ga", "P", "Ga", "P", "Ga", "P", "As", "Ga", "As", "Ga", "As", "Ga", "As", "Ga", "Ga", "P", "Ga", "P", "Ga", "P", "Ga", "P", "As", "Ga", "As", "Ga", "As", "Ga", "As", "Ga", "Ga", "P", "Ga", "P", "Ga", "P", "Ga", "P", "As", "As", "As", "As", "Ga", "Ga", "Ga", "Ga", "Ga", "Ga", "Ga", "P", "Ga", "P", "P", "P", "Mg", "Ga", "Mg", "As", "Ga", "As", "As", "As", "Mg", "Mg", "Mg", "Mg", "Mg", "Mg", "Mg", "Mg", "As", "Mg", "Mg", "Mg", "Mg", "Mg", "Mg", "Mg", "Mg", "Mg", "Mg", "Mg", "Mg", "Mg", "Mg", "Mg", "Mg", "Mg", "Mg", "Mg", "Mg", "Mg", "Mg", "Mg", "Mg", "Mg", "Mg", "Mg", "Mg", "Mg", "Mg", "Mg", "Mg", "Mg", "Mg", "Mg", "Mg", "Mg", "Mg", "Mg", "Mg"], "cartesian_positions_angstrom": [[-15.65, 3.992, -19.033], [-13.905, 0.963, -19.216], [-10.815, 0.89, -18.713], [-12.501, 3.728, -18.692], [-9.238, 3.612, -18.509], [-2.915, 3.766, -18.521], [-1.153, 1.167, -18.629], [-7.627, 0.921, -18.579], [-6.052, 3.668, -18.415], [-4.369, 0.997, -18.436], [-14.573, 2.473, -17.192], [-11.833, 5.061, -16.431], [-14.527, 5.355, -16.451], [-9.28, 5.772, -16.141], [-5.981, 5.622, -16.022], [-2.202, 5.506, -16.082], [-12.183, 2.447, -15.652], [-3.979, 2.928, -15.523], [-7.672, 2.96, -15.447], [-0.032, 2.933, -14.854], [-9.816, 1.873, -14.112], [-5.674, 1.694, -13.893], [-3.942, 5.496, -13.913], [-1.954, 1.483, -13.828], [-11.726, 5.698, -13.825], [0.028, 5.58, -13.881], [-13.838, 1.588, -13.739], [-7.827, 0.355, -13.568], [-9.82, 2.754, -11.829], [-5.831, 2.775, -11.748], [-11.784, 4.16, -11.814], [-1.955, 2.76, -11.777], [-3.895, 4.243, -11.791], [-7.83, 4.145, -11.78], [0.011, 4.226, -11.791], [-13.755, 2.751, -11.71], [-9.808, 1.365, -9.87], [-5.883, 1.39, -9.815], [-1.955, 1.43, -9.803], [-13.744, 1.387, -9.781], [-11.78, 5.585, -9.853], [-7.844, 5.58, -9.825], [-3.907, 5.649, -9.808], [-0.002, 5.648, -9.812], [-9.82, 2.719, -7.897], [-5.891, 2.738, -7.858], [-13.743, 2.737, -7.84], [-1.956, 2.758, -7.839], [-3.925, 4.181, -7.862], [-11.778, 4.17, -7.866], [-15.711, 4.181, -7.862], [-7.857, 4.167, -7.849], [-11.779, 0.043, -5.901], [-13.748, 1.388, -5.884], [-7.863, 0.048, -5.894], [-9.822, 1.395, -5.906], [-3.93, 0.052, -5.894], [-5.894, 1.391, -5.894], [0.007, 0.052, -5.895], [-1.962, 1.391, -5.892], [-11.791, 4.171, -3.931], [-13.756, 2.732, -3.931], [-7.861, 4.171, -3.931], [-9.826, 2.732, -3.931], [-3.93, 4.171, -3.931], [-5.896, 2.732, -3.931], [0.0, 4.171, -3.931], [-1.965, 2.732, -3.931], [-11.791, 0.049, -1.965], [-13.756, 1.39, -1.965], [-7.861, 0.049, -1.965], [-9.826, 1.39, -1.965], [-3.93, 0.049, -1.965], [-5.896, 1.39, -1.965], [0.0, 0.049, -1.965], [-1.965, 1.39, -1.965], [-11.791, 4.171, 0.0], [-13.756, 2.732, 0.0], [-7.861, 4.171, 0.0], [-9.826, 2.732, 0.0], [-3.93, 4.171, 0.0], [-5.896, 2.732, 0.0], [0.0, 4.171, 0.0], [-1.965, 2.732, 0.0], [-11.791, 0.049, 1.965], [-13.756, 1.39, 1.965], [-7.861, 0.049, 1.965], [-9.826, 1.39, 1.965], [-3.93, 0.049, 1.965], [-5.896, 1.39, 1.965], [0.0, 0.049, 1.965], [-1.965, 1.39, 1.965], [-11.791, 4.171, 3.931], [-13.756, 2.732, 3.931], [-7.861, 4.171, 3.931], [-9.826, 2.732, 3.931], [-3.93, 4.171, 3.931], [-5.896, 2.732, 3.931], [0.0, 4.171, 3.931], [-1.965, 2.732, 3.931], [-11.793, 0.048, 5.896], [-13.761, 1.389, 5.878], [-7.854, 0.026, 5.926], [-9.822, 1.373, 5.86], [-3.941, 0.041, 5.913], [-5.899, 1.386, 5.89], [-0.009, 0.064, 5.881], [-1.976, 1.393, 5.884], [-15.73, 4.193, 7.842], [-11.792, 4.159, 7.856], [-3.946, 4.178, 7.899], [-7.861, 4.144, 7.913], [-1.976, 2.768, 7.817], [-13.768, 2.764, 7.805], [-9.828, 2.706, 7.804], [-5.895, 2.703, 7.866], [-15.728, 5.656, 9.784], [-3.916, 5.647, 9.864], [-11.831, 5.643, 9.791], [-1.965, 1.441, 9.768], [-7.867, 5.637, 9.873], [-9.847, 1.359, 9.72], [-13.773, 1.445, 9.763], [-5.896, 1.389, 9.824], [-9.871, 2.993, 11.546], [-1.917, 2.624, 11.823], [-5.911, 2.9, 11.803], [-15.718, 4.299, 11.854], [-13.785, 2.602, 11.844], [-3.77, 4.476, 12.044], [-11.988, 4.467, 11.984], [-7.905, 4.63, 12.171], [-1.762, 5.584, 13.597], [-13.858, 5.612, 13.547], [-10.037, 5.574, 13.649], [-5.791, 5.192, 13.778], [-11.846, 2.58, 13.947], [-15.648, 2.621, 13.983], [-8.48, 2.775, 14.168], [-3.285, 2.782, 14.179], [-5.874, 2.197, 14.424], [-10.51, 1.588, 16.474], [-4.371, 1.307, 16.604], [-12.196, 4.461, 16.344], [-13.747, 1.66, 16.356], [-1.262, 1.61, 16.494], [-15.328, 4.479, 16.352], [-9.064, 4.344, 16.608], [-2.719, 4.36, 16.599], [-5.886, 4.077, 16.668], [-7.412, 1.303, 16.592], [-1.169, 3.382, 19.145], [-15.329, 0.638, 19.037], [-4.304, 3.293, 19.231], [-2.758, 0.561, 19.278], [-7.485, 3.285, 19.206], [-5.897, 0.515, 19.232], [-10.654, 3.371, 19.112], [-9.063, 0.559, 19.215], [-13.772, 3.438, 19.003], [-12.204, 0.632, 19.004], [-1.222, 1.578, 21.832], [-15.359, 4.373, 21.665], [-4.342, 1.511, 21.905], [-2.779, 4.308, 21.922], [-7.467, 1.502, 21.864], [-5.9, 4.264, 21.878], [-10.599, 1.538, 21.717], [-9.023, 4.302, 21.821], [-13.786, 1.572, 21.603], [-12.186, 4.339, 21.617], [-1.19, 3.376, 24.517], [-15.388, 0.583, 24.366], [-4.302, 3.344, 24.561], [-2.77, 0.576, 24.581], [-7.462, 3.329, 24.494], [-5.894, 0.554, 24.558], [-10.603, 3.316, 24.296], [-9.09, 0.558, 24.518], [-13.801, 3.426, 24.156], [-12.23, 0.636, 24.16]]}}, {"contact_face": "(0001)", "contact_strains_percent": [3.0, 0.9], "area_angstrom2": 109.3, "formula": "As36Ga67Mg69P36", "electron_barrier_eV": 1.07, "hole_barrier_eV": 0.74, "interface_energy_J_per_m2": -0.14, "k_mesh": [4, 2, 1], "largest_force_eV_per_angstrom": 0.073, "relaxation_settled": true, "thickest_mixed_layer_angstrom": 5.2, "contact_atoms": 69, "contact_atoms_over_3.6_angstrom_from_the_semiconductors": 22, "structure_from_the_learned_potential": {"lattice_angstrom": [[-7.861, 5.561, 0.0], [-3.93, -11.122, 0.0], [0.518, 3.491, 41.594]], "species": ["Ga", "Mg", "Mg", "Mg", "Mg", "Mg", "Mg", "Mg", "Mg", "Mg", "Mg", "Mg", "As", "Ga", "Ga", "P", "Mg", "Mg", "Mg", "Mg", "Mg", "Mg", "Mg", "Mg", "Mg", "P", "P", "P", "P", "Ga", "P", "Mg", "Mg", "Mg", "Mg", "As", "As", "Ga", "Ga", "As", "Ga", "Ga", "As", "Ga", "As", "P", "P", "P", "P", "Ga", "P", "Ga", "Ga", "Ga", "Ga", "Ga", "Ga", "Ga", "Ga", "Ga", "As", "As", "As", "As", "As", "Ga", "P", "Ga", "P", "Ga", "P", "Ga", "P", "Ga", "P", "As", "Ga", "As", "Ga", "As", "Ga", "As", "Ga", "As", "Ga", "Ga", "P", "Ga", "P", "Ga", "P", "Ga", "P", "Ga", "P", "As", "Ga", "As", "Ga", "As", "Ga", "As", "Ga", "As", "Ga", "Ga", "P", "Ga", "P", "Ga", "P", "Ga", "P", "Ga", "P", "As", "Ga", "As", "Ga", "As", "Ga", "As", "Ga", "As", "Ga", "Ga", "P", "Ga", "P", "Ga", "P", "Ga", "P", "Ga", "P", "As", "As", "As", "As", "As", "Ga", "Ga", "Ga", "Ga", "Ga", "Ga", "Ga", "Ga", "P", "Ga", "Ga", "P", "P", "P", "P", "Mg", "Mg", "Mg", "As", "As", "Mg", "Mg", "Ga", "Mg", "As", "Mg", "Mg", "Ga", "Ga", "Mg", "As", "As", "Mg", "Mg", "Mg", "Mg", "Mg", "Mg", "Mg", "Mg", "Mg", "Mg", "Mg", "Mg", "Mg", "Mg", "Mg", "Mg", "Mg", "Mg", "Mg", "Mg", "Mg", "Mg", "Mg", "Mg", "Mg", "Mg", "Mg", "Mg", "Mg", "Mg", "Mg", "Mg", "Mg", "Mg", "Mg", "Mg"], "cartesian_positions_angstrom": [[-6.621, 4.333, -18.872], [-1.886, 1.311, -18.791], [-1.943, -5.019, -18.796], [-5.125, -6.752, -18.601], [-4.489, -3.537, -18.559], [-1.597, -1.965, -18.506], [-4.252, -0.365, -18.452], [-8.063, -4.889, -18.438], [-6.962, 1.509, -18.4], [-6.996, -1.851, -18.301], [-9.956, -2.341, -18.28], [-4.266, 2.985, -18.147], [-11.336, -4.475, -17.736], [-3.336, -5.919, -16.604], [-8.542, -0.177, -16.517], [-7.665, -6.421, -16.273], [-5.782, -4.771, -16.264], [-1.811, -0.072, -16.097], [-5.797, 0.065, -15.95], [-10.111, -5.904, -15.975], [-3.792, -2.494, -15.465], [-3.941, -8.397, -15.427], [-7.933, 2.784, -15.416], [-7.994, -2.506, -15.141], [-3.909, 2.951, -14.505], [-5.853, -3.562, -14.038], [-9.872, -3.862, -14.007], [-1.951, 1.534, -13.926], [-2.005, -3.572, -13.913], [-3.894, -0.084, -13.93], [-5.866, 1.576, -13.841], [-3.835, -5.27, -13.91], [-7.749, -5.227, -13.81], [-8.082, 0.288, -13.735], [-7.819, 5.58, -13.626], [-7.83, -6.981, -11.892], [-3.93, -6.906, -11.909], [-9.864, -2.815, -11.801], [-5.872, -2.677, -11.775], [-7.907, -1.378, -11.831], [-5.831, -8.387, -11.749], [-1.981, -2.718, -11.727], [-3.912, -1.243, -11.756], [-5.879, 2.704, -11.684], [-7.814, 4.13, -11.635], [-5.881, -4.157, -9.895], [-1.992, -4.17, -9.838], [-9.816, -4.176, -9.848], [-1.927, 1.387, -9.802], [-7.843, -5.504, -9.886], [-5.899, 1.361, -9.761], [-3.934, -5.536, -9.88], [-7.891, 0.039, -9.841], [-3.914, 0.096, -9.762], [-7.825, 5.594, -9.738], [-5.895, -2.832, -7.89], [-9.815, -2.824, -7.876], [-1.964, -2.845, -7.858], [-5.882, -8.367, -7.859], [-5.895, 2.75, -7.837], [-7.853, -6.939, -7.899], [-3.92, -6.944, -7.885], [-7.856, -1.391, -7.87], [-3.921, -1.404, -7.852], [-7.866, 4.162, -7.795], [-7.857, -5.515, -5.908], [-5.889, 1.387, -5.891], [-7.855, 0.042, -5.898], [-9.823, -4.169, -5.905], [-3.928, -5.519, -5.904], [-1.97, 1.398, -5.9], [-3.928, 0.044, -5.892], [-5.893, -4.171, -5.913], [-3.933, -11.059, -5.87], [-1.963, -4.182, -5.893], [-7.861, -6.951, -3.931], [-5.896, 2.732, -3.931], [-7.861, -1.39, -3.931], [-9.826, -2.83, -3.931], [-3.93, -6.951, -3.931], [-5.896, -8.391, -3.931], [-3.93, -1.39, -3.931], [-5.896, -2.83, -3.931], [-7.861, 4.171, -3.931], [-1.965, -2.83, -3.931], [-7.861, -5.512, -1.965], [-5.896, 1.39, -1.965], [-7.861, 0.049, -1.965], [-9.826, -4.171, -1.965], [-3.93, -5.512, -1.965], [-1.965, 1.39, -1.965], [-3.93, 0.049, -1.965], [-5.896, -4.171, -1.965], [-3.93, -11.073, -1.965], [-1.965, -4.171, -1.965], [-7.861, -6.951, 0.0], [-5.896, 2.732, 0.0], [-7.861, -1.39, 0.0], [-9.826, -2.83, 0.0], [-3.93, -6.951, 0.0], [-5.896, -8.391, 0.0], [-3.93, -1.39, 0.0], [-5.896, -2.83, 0.0], [-7.861, 4.171, 0.0], [-1.965, -2.83, 0.0], [-7.861, -5.512, 1.965], [-5.896, 1.39, 1.965], [-7.861, 0.049, 1.965], [-9.826, -4.171, 1.965], [-3.93, -5.512, 1.965], [-1.965, 1.39, 1.965], [-3.93, 0.049, 1.965], [-5.896, -4.171, 1.965], [-3.93, -11.073, 1.965], [-1.965, -4.171, 1.965], [-7.861, -6.951, 3.931], [-5.896, 2.732, 3.931], [-7.861, -1.39, 3.931], [-9.826, -2.83, 3.931], [-3.93, -6.951, 3.931], [-5.896, -8.391, 3.931], [-3.93, -1.39, 3.931], [-5.896, -2.83, 3.931], [-7.861, 4.171, 3.931], [-1.965, -2.83, 3.931], [-7.859, -5.481, 5.863], [-5.907, 1.37, 5.864], [-7.877, 0.023, 5.929], [-9.83, -4.159, 5.916], [-3.938, -5.521, 5.903], [-1.962, 1.373, 5.881], [-3.936, 0.052, 5.88], [-5.901, -4.16, 5.902], [-3.924, -11.086, 5.9], [-1.97, -4.187, 5.903], [-3.928, -1.38, 7.839], [-3.939, -6.955, 7.886], [-7.839, -6.949, 7.832], [-7.871, 4.153, 7.868], [-7.886, -1.341, 7.98], [-5.893, 2.728, 7.784], [-5.911, -2.783, 7.842], [-5.87, -8.425, 7.834], [-2.001, -2.832, 7.853], [-9.829, -2.825, 7.898], [-3.95, -5.489, 9.828], [-7.872, -5.462, 9.818], [-7.813, 5.545, 9.868], [-5.808, 1.393, 9.751], [-7.931, 0.227, 9.924], [-3.985, -0.175, 9.976], [-5.918, -4.069, 9.864], [-1.998, 1.337, 9.847], [-9.834, -4.121, 9.901], [-2.076, -4.009, 9.95], [-3.975, 3.022, 10.487], [-5.658, -2.038, 11.538], [-2.578, -1.885, 11.714], [-7.803, 3.993, 11.871], [-3.938, -6.866, 11.976], [-9.457, -2.621, 11.991], [-9.395, -6.017, 12.165], [-5.628, -8.683, 12.07], [-6.086, -5.35, 12.225], [-7.712, -0.583, 12.295], [-6.32, 1.776, 12.304], [-2.238, -4.904, 12.561], [-7.866, -8.086, 13.242], [-3.585, 0.454, 13.285], [-0.781, 0.32, 13.328], [-4.274, -3.271, 13.425], [-8.119, -4.331, 13.652], [-7.938, 0.423, 15.098], [-5.221, -1.378, 15.156], [-5.832, -8.144, 15.176], [-7.563, 3.611, 15.226], [-5.715, -4.624, 15.316], [-8.49, -6.316, 15.36], [-3.069, -6.581, 15.283], [-4.996, 1.684, 15.425], [-2.536, -3.369, 15.424], [-8.265, -2.58, 15.537], [-10.932, -4.209, 15.547], [-2.326, -0.179, 15.704], [-4.23, 0.011, 18.002], [-6.836, 1.85, 17.904], [-7.108, -1.305, 17.936], [-7.537, -4.582, 17.972], [-7.77, -7.898, 17.944], [-1.523, -1.892, 17.99], [-1.95, -5.117, 17.977], [-10.116, -2.677, 18.053], [-10.384, -6.068, 17.915], [-4.528, -3.158, 17.895], [-4.907, -6.424, 17.787], [-5.126, -9.672, 17.965], [-5.327, -1.455, 20.56], [-7.896, 0.411, 20.57], [-8.207, -2.917, 20.568], [-8.463, -6.155, 20.59], [-4.91, 1.75, 20.536], [-2.659, -3.303, 20.498], [-2.906, -6.595, 20.863], [-11.168, -4.396, 20.481], [-7.456, 3.536, 20.483], [-5.579, -4.671, 20.4], [-5.874, -7.986, 20.4], [-2.318, -0.046, 20.427]]}, "structure_relaxed_in_r2scan": {"lattice_angstrom": [[-7.861, 5.561, 0.0], [-3.93, -11.122, 0.0], [0.54, 3.484, 41.58]], "species": ["Ga", "Mg", "Mg", "Mg", "Mg", "Mg", "Mg", "Mg", "Mg", "Mg", "Mg", "Mg", "As", "Ga", "Ga", "P", "Mg", "Mg", "Mg", "Mg", "Mg", "Mg", "Mg", "Mg", "Mg", "P", "P", "P", "P", "Ga", "P", "Mg", "Mg", "Mg", "Mg", "As", "As", "Ga", "Ga", "As", "Ga", "Ga", "As", "Ga", "As", "P", "P", "P", "P", "Ga", "P", "Ga", "Ga", "Ga", "Ga", "Ga", "Ga", "Ga", "Ga", "Ga", "As", "As", "As", "As", "As", "Ga", "P", "Ga", "P", "Ga", "P", "Ga", "P", "Ga", "P", "As", "Ga", "As", "Ga", "As", "Ga", "As", "Ga", "As", "Ga", "Ga", "P", "Ga", "P", "Ga", "P", "Ga", "P", "Ga", "P", "As", "Ga", "As", "Ga", "As", "Ga", "As", "Ga", "As", "Ga", "Ga", "P", "Ga", "P", "Ga", "P", "Ga", "P", "Ga", "P", "As", "Ga", "As", "Ga", "As", "Ga", "As", "Ga", "As", "Ga", "Ga", "P", "Ga", "P", "Ga", "P", "Ga", "P", "Ga", "P", "As", "As", "As", "As", "As", "Ga", "Ga", "Ga", "Ga", "Ga", "Ga", "Ga", "Ga", "P", "Ga", "Ga", "P", "P", "P", "P", "Mg", "Mg", "Mg", "As", "As", "Mg", "Mg", "Ga", "Mg", "As", "Mg", "Mg", "Ga", "Ga", "Mg", "As", "As", "Mg", "Mg", "Mg", "Mg", "Mg", "Mg", "Mg", "Mg", "Mg", "Mg", "Mg", "Mg", "Mg", "Mg", "Mg", "Mg", "Mg", "Mg", "Mg", "Mg", "Mg", "Mg", "Mg", "Mg", "Mg", "Mg", "Mg", "Mg", "Mg", "Mg", "Mg", "Mg", "Mg", "Mg", "Mg", "Mg"], "cartesian_positions_angstrom": [[-6.674, 4.333, -18.849], [-1.907, 1.295, -18.824], [-2.015, -5.052, -18.778], [-5.07, -6.731, -18.614], [-4.541, -3.517, -18.563], [-1.665, -1.98, -18.547], [-4.299, -0.351, -18.471], [-7.924, -4.861, -18.452], [-7.004, 1.53, -18.403], [-7.05, -1.787, -18.34], [-9.988, -2.372, -18.279], [-4.275, 3.013, -18.153], [-11.392, -4.488, -17.709], [-3.321, -5.95, -16.562], [-8.554, -0.158, -16.501], [-7.668, -6.412, -16.247], [-5.757, -4.8, -16.249], [-1.75, -0.089, -16.104], [-5.817, 0.045, -15.947], [-10.133, -5.971, -16.026], [-3.733, -2.501, -15.456], [-3.919, -8.4, -15.414], [-7.974, 2.745, -15.444], [-8.014, -2.539, -15.243], [-3.904, 2.937, -14.509], [-5.851, -3.538, -14.059], [-9.848, -3.853, -13.992], [-1.943, 1.51, -13.924], [-1.994, -3.596, -13.871], [-3.889, -0.09, -13.917], [-5.843, 1.535, -13.823], [-3.835, -5.267, -13.897], [-7.742, -5.217, -13.814], [-8.077, 0.268, -13.732], [-7.782, 5.582, -13.626], [-7.826, -6.98, -11.89], [-3.933, -6.912, -11.895], [-9.856, -2.811, -11.808], [-5.874, -2.679, -11.792], [-7.903, -1.373, -11.802], [-5.834, -8.401, -11.761], [-1.973, -2.72, -11.714], [-3.909, -1.252, -11.744], [-5.871, 2.702, -11.695], [-7.807, 4.127, -11.628], [-5.878, -4.151, -9.894], [-1.989, -4.166, -9.823], [-9.814, -4.167, -9.843], [-1.926, 1.386, -9.801], [-7.842, -5.496, -9.889], [-5.898, 1.372, -9.759], [-3.934, -5.53, -9.88], [-7.887, 0.05, -9.832], [-3.918, 0.099, -9.762], [-7.82, 5.6, -9.747], [-5.894, -2.832, -7.891], [-9.812, -2.822, -7.875], [-1.966, -2.843, -7.852], [-5.881, -8.37, -7.861], [-5.897, 2.753, -7.837], [-7.852, -6.936, -7.902], [-3.92, -6.941, -7.884], [-7.854, -1.385, -7.863], [-3.923, -1.4, -7.849], [-7.868, 4.168, -7.799], [-7.857, -5.514, -5.912], [-5.888, 1.392, -5.887], [-7.853, 0.047, -5.896], [-9.822, -4.165, -5.901], [-3.927, -5.517, -5.906], [-1.969, 1.4, -5.896], [-3.928, 0.046, -5.893], [-5.892, -4.169, -5.909], [-3.932, -11.058, -5.872], [-1.962, -4.178, -5.886], [-7.861, -6.951, -3.931], [-5.896, 2.732, -3.931], [-7.861, -1.39, -3.931], [-9.826, -2.83, -3.931], [-3.93, -6.951, -3.931], [-5.896, -8.391, -3.931], [-3.93, -1.39, -3.931], [-5.896, -2.83, -3.931], [-7.861, 4.171, -3.931], [-1.965, -2.83, -3.931], [-7.861, -5.512, -1.965], [-5.896, 1.39, -1.965], [-7.861, 0.049, -1.965], [-9.826, -4.171, -1.965], [-3.93, -5.512, -1.965], [-1.965, 1.39, -1.965], [-3.93, 0.049, -1.965], [-5.896, -4.171, -1.965], [-3.93, -11.073, -1.965], [-1.965, -4.171, -1.965], [-7.861, -6.951, 0.0], [-5.896, 2.732, 0.0], [-7.861, -1.39, 0.0], [-9.826, -2.83, 0.0], [-3.93, -6.951, 0.0], [-5.896, -8.391, 0.0], [-3.93, -1.39, 0.0], [-5.896, -2.83, 0.0], [-7.861, 4.171, 0.0], [-1.965, -2.83, 0.0], [-7.861, -5.512, 1.965], [-5.896, 1.39, 1.965], [-7.861, 0.049, 1.965], [-9.826, -4.171, 1.965], [-3.93, -5.512, 1.965], [-1.965, 1.39, 1.965], [-3.93, 0.049, 1.965], [-5.896, -4.171, 1.965], [-3.93, -11.073, 1.965], [-1.965, -4.171, 1.965], [-7.861, -6.951, 3.931], [-5.896, 2.732, 3.931], [-7.861, -1.39, 3.931], [-9.826, -2.83, 3.931], [-3.93, -6.951, 3.931], [-5.896, -8.391, 3.931], [-3.93, -1.39, 3.931], [-5.896, -2.83, 3.931], [-7.861, 4.171, 3.931], [-1.965, -2.83, 3.931], [-7.859, -5.483, 5.868], [-5.9, 1.376, 5.862], [-7.872, 0.031, 5.93], [-9.827, -4.152, 5.91], [-3.943, -5.514, 5.906], [-1.961, 1.381, 5.881], [-3.929, 0.055, 5.883], [-5.903, -4.152, 5.894], [-3.923, -11.079, 5.898], [-1.97, -4.18, 5.902], [-3.928, -1.372, 7.831], [-3.952, -6.952, 7.871], [-7.838, -6.923, 7.834], [-7.86, 4.153, 7.847], [-7.884, -1.33, 7.972], [-5.871, 2.739, 7.786], [-5.91, -2.785, 7.841], [-5.89, -8.426, 7.852], [-1.999, -2.824, 7.857], [-9.834, -2.81, 7.892], [-3.954, -5.492, 9.817], [-7.901, -5.477, 9.892], [-7.804, 5.561, 9.838], [-5.803, 1.4, 9.741], [-7.926, 0.248, 9.916], [-3.982, -0.167, 9.975], [-5.926, -4.081, 9.844], [-1.996, 1.338, 9.852], [-9.835, -4.102, 9.872], [-2.081, -4.01, 9.941], [-3.959, 3.028, 10.526], [-5.666, -2.057, 11.501], [-2.578, -1.87, 11.7], [-7.806, 3.988, 11.772], [-3.931, -6.867, 11.931], [-9.455, -2.62, 11.963], [-9.382, -6.083, 12.228], [-5.619, -8.739, 12.125], [-6.065, -5.356, 12.222], [-7.703, -0.583, 12.259], [-6.326, 1.799, 12.314], [-2.246, -4.937, 12.588], [-7.885, -8.114, 13.274], [-3.49, 0.471, 13.368], [-0.728, 0.249, 13.344], [-4.273, -3.25, 13.426], [-8.088, -4.316, 13.638], [-7.911, 0.404, 15.138], [-5.199, -1.388, 15.208], [-5.861, -8.191, 15.214], [-7.548, 3.594, 15.322], [-5.717, -4.632, 15.321], [-8.494, -6.306, 15.365], [-3.051, -6.581, 15.32], [-4.985, 1.68, 15.466], [-2.546, -3.367, 15.452], [-8.278, -2.594, 15.542], [-10.949, -4.226, 15.57], [-2.286, -0.213, 15.747], [-4.224, 0.012, 18.0], [-6.844, 1.854, 17.921], [-7.116, -1.309, 17.948], [-7.544, -4.586, 17.968], [-7.795, -7.888, 17.944], [-1.513, -1.913, 18.022], [-1.936, -5.129, 18.009], [-10.121, -2.681, 18.053], [-10.396, -6.057, 17.945], [-4.524, -3.175, 17.898], [-4.905, -6.42, 17.806], [-5.139, -9.676, 17.975], [-5.315, -1.478, 20.547], [-7.904, 0.403, 20.559], [-8.217, -2.89, 20.564], [-8.51, -6.16, 20.589], [-4.919, 1.75, 20.518], [-2.644, -3.334, 20.479], [-2.924, -6.561, 20.809], [-11.19, -4.398, 20.469], [-7.463, 3.533, 20.496], [-5.583, -4.656, 20.399], [-5.901, -8.004, 20.388], [-2.329, -0.072, 20.416]]}}, {"contact_face": "(0001)", "contact_strains_percent": [2.9, 0.9], "area_angstrom2": 109.3, "formula": "As37Ga64Mg83P31", "electron_barrier_eV": 1.07, "hole_barrier_eV": 0.73, "interface_energy_J_per_m2": -0.0, "k_mesh": [6, 2, 1], "largest_force_eV_per_angstrom": 0.099, "relaxation_settled": true, "thickest_mixed_layer_angstrom": 3.4, "contact_atoms": 83, "contact_atoms_over_3.6_angstrom_from_the_semiconductors": 44, "structure_from_the_learned_potential": {"lattice_angstrom": [[0.0, 5.561, 0.0], [-19.652, 0.0, 0.0], [6.604, 0.414, 43.437]], "species": ["Mg", "Mg", "Mg", "Mg", "Mg", "Mg", "Mg", "Mg", "Mg", "Mg", "Mg", "Mg", "P", "Ga", "As", "Ga", "Mg", "Mg", "Mg", "Mg", "Mg", "Mg", "Mg", "Mg", "Mg", "As", "As", "Ga", "Ga", "Mg", "As", "As", "Mg", "Ga", "As", "P", "Ga", "P", "P", "P", "P", "Ga", "Ga", "Ga", "Ga", "Ga", "Ga", "Ga", "Ga", "Ga", "As", "As", "As", "As", "As", "Ga", "P", "Ga", "P", "Ga", "P", "Ga", "P", "Ga", "P", "As", "Ga", "As", "Ga", "As", "Ga", "As", "Ga", "As", "Ga", "Ga", "P", "Ga", "P", "Ga", "P", "Ga", "P", "Ga", "P", "As", "Ga", "As", "Ga", "As", "Ga", "As", "Ga", "As", "Ga", "Ga", "P", "Ga", "P", "Ga", "P", "Ga", "P", "Ga", "P", "As", "Ga", "As", "Ga", "As", "Ga", "As", "Ga", "As", "Ga", "Ga", "P", "Ga", "P", "Ga", "P", "Ga", "P", "Ga", "P", "As", "As", "As", "As", "As", "Ga", "Ga", "Ga", "Ga", "Ga", "Ga", "Ga", "Ga", "Ga", "P", "P", "P", "Ga", "P", "P", "Mg", "As", "As", "Ga", "Ga", "Ga", "Mg", "As", "As", "As", "Mg", "Mg", "Mg", "Mg", "Mg", "Mg", "Mg", "Mg", "Mg", "Mg", "As", "Ga", "Mg", "Mg", "Mg", "Mg", "Mg", "Mg", "Mg", "Mg", "Mg", "Mg", "Mg", "Mg", "Mg", "Mg", "Mg", "Mg", "Mg", "Mg", "Mg", "Mg", "Mg", "Mg", "Mg", "Mg", "Mg", "Mg", "Mg", "Mg", "Mg", "Mg", "Mg", "Mg", "Mg", "Mg", "Mg", "Mg", "Mg", "Mg", "Mg", "Mg", "Mg", "Mg", "Mg", "Mg", "Mg", "Mg", "Mg", "Mg"], "cartesian_positions_angstrom": [[-6.044, 2.923, -16.91], [-2.632, 3.241, -16.8], [-12.646, 3.222, -16.766], [-14.256, 0.42, -16.745], [-9.401, 3.049, -16.725], [-0.956, 0.43, -16.685], [-17.428, 0.44, -16.59], [-19.135, 3.238, -16.588], [-10.988, 0.249, -16.476], [-7.844, 0.354, -16.465], [-4.069, 0.495, -16.461], [-15.858, 3.254, -16.34], [-5.91, 4.768, -15.238], [-1.653, 2.03, -14.552], [-13.712, 1.981, -14.516], [-18.618, 1.737, -14.327], [-11.039, 2.706, -14.255], [-4.354, 2.912, -14.204], [-7.628, 2.96, -14.192], [-13.472, 4.866, -13.975], [-18.015, 4.541, -13.956], [-1.862, 4.941, -13.787], [-16.059, 1.217, -13.614], [-9.616, 5.667, -13.464], [-5.903, 0.235, -12.97], [-15.782, 4.427, -12.191], [-11.587, 4.406, -12.059], [-17.846, 2.666, -11.876], [-9.743, 2.561, -11.866], [-1.959, 2.618, -11.828], [-3.938, 4.388, -11.913], [-0.015, 4.347, -11.907], [-13.68, 2.839, -11.808], [-5.866, 2.744, -11.794], [-7.882, 4.282, -11.805], [-13.754, 1.343, -9.851], [-15.74, 5.6, -9.968], [-17.677, 1.434, -9.845], [-5.88, 1.431, -9.793], [-9.828, 1.436, -9.776], [-1.956, 1.348, -9.736], [-11.768, 5.614, -9.867], [-19.637, 5.622, -9.827], [-3.905, 5.612, -9.763], [-7.868, 5.67, -9.75], [-13.766, 2.695, -7.893], [-17.667, 2.746, -7.855], [-1.943, 2.722, -7.829], [-5.895, 2.748, -7.811], [-9.833, 2.764, -7.814], [-15.711, 4.173, -7.956], [-11.805, 4.159, -7.905], [-19.628, 4.165, -7.873], [-7.858, 4.184, -7.837], [-3.928, 4.147, -7.839], [-15.714, 0.022, -5.935], [-17.672, 1.383, -5.905], [-11.808, 0.036, -5.915], [-13.762, 1.392, -5.904], [-7.864, 0.058, -5.874], [-9.836, 1.384, -5.886], [-3.92, 0.047, -5.888], [-5.896, 1.381, -5.878], [0.014, 0.039, -5.903], [-1.954, 1.384, -5.872], [-15.722, 4.171, -3.931], [-17.687, 2.732, -3.931], [-11.791, 4.171, -3.931], [-13.756, 2.732, -3.931], [-7.861, 4.171, -3.931], [-9.826, 2.732, -3.931], [-3.93, 4.171, -3.931], [-5.896, 2.732, -3.931], [0.0, 4.171, -3.931], [-1.965, 2.732, -3.931], [-15.722, 0.049, -1.965], [-17.687, 1.39, -1.965], [-11.791, 0.049, -1.965], [-13.756, 1.39, -1.965], [-7.861, 0.049, -1.965], [-9.826, 1.39, -1.965], [-3.93, 0.049, -1.965], [-5.896, 1.39, -1.965], [0.0, 0.049, -1.965], [-1.965, 1.39, -1.965], [-15.722, 4.171, 0.0], [-17.687, 2.732, 0.0], [-11.791, 4.171, 0.0], [-13.756, 2.732, 0.0], [-7.861, 4.171, 0.0], [-9.826, 2.732, 0.0], [-3.93, 4.171, 0.0], [-5.896, 2.732, 0.0], [0.0, 4.171, 0.0], [-1.965, 2.732, 0.0], [-15.722, 0.049, 1.965], [-17.687, 1.39, 1.965], [-11.791, 0.049, 1.965], [-13.756, 1.39, 1.965], [-7.861, 0.049, 1.965], [-9.826, 1.39, 1.965], [-3.93, 0.049, 1.965], [-5.896, 1.39, 1.965], [0.0, 0.049, 1.965], [-1.965, 1.39, 1.965], [-15.722, 4.171, 3.931], [-17.687, 2.732, 3.931], [-11.791, 4.171, 3.931], [-13.756, 2.732, 3.931], [-7.861, 4.171, 3.931], [-9.826, 2.732, 3.931], [-3.93, 4.171, 3.931], [-5.896, 2.732, 3.931], [0.0, 4.171, 3.931], [-1.965, 2.732, 3.931], [-15.725, 0.0, 5.955], [-17.679, 1.376, 5.902], [-11.814, 0.029, 5.914], [-13.77, 1.377, 5.9], [-7.871, 0.064, 5.871], [-9.843, 1.381, 5.876], [-3.929, 0.06, 5.872], [-5.899, 1.388, 5.866], [0.017, 0.023, 5.92], [-1.956, 1.373, 5.873], [-3.936, 4.182, 7.829], [-7.866, 4.19, 7.829], [-19.653, 4.129, 7.9], [-11.807, 4.15, 7.898], [-15.723, 4.117, 7.975], [-5.902, 2.771, 7.783], [-9.828, 2.764, 7.797], [-1.976, 2.744, 7.798], [-17.683, 2.663, 7.9], [-13.768, 2.666, 7.894], [-3.966, 5.646, 9.754], [-7.848, 5.656, 9.754], [-11.746, 5.652, 9.823], [-0.066, 5.593, 9.849], [-5.905, 1.442, 9.736], [-2.008, 1.42, 9.758], [-9.792, 1.452, 9.763], [-15.712, 5.57, 9.975], [-17.717, 1.299, 9.853], [-13.742, 1.361, 9.882], [-13.575, 2.94, 11.815], [-4.048, 4.314, 11.836], [-7.766, 4.352, 11.847], [-2.16, 2.619, 11.788], [-5.927, 2.588, 11.809], [-9.646, 2.635, 11.819], [-17.937, 2.73, 11.844], [-11.487, 4.469, 11.999], [-0.308, 4.43, 12.034], [-15.816, 4.307, 12.22], [-2.327, 5.68, 13.456], [-9.504, 5.714, 13.532], [-5.932, 5.654, 13.526], [-17.994, 4.936, 13.878], [-12.74, 0.334, 13.901], [-4.17, 2.706, 14.011], [-15.448, 2.22, 14.151], [-7.742, 2.729, 14.008], [-11.12, 2.841, 14.128], [-0.965, 2.855, 14.189], [-18.154, 1.999, 14.485], [-15.162, 5.001, 14.699], [-4.279, 0.699, 16.322], [-7.611, 0.754, 16.33], [-0.997, 0.627, 16.44], [-10.896, 0.833, 16.448], [-12.708, 3.726, 16.482], [-5.957, 3.56, 16.402], [-9.293, 3.647, 16.47], [-2.658, 3.514, 16.539], [-17.296, 0.696, 16.64], [-14.093, 0.946, 16.729], [-19.024, 3.484, 16.687], [-15.845, 3.573, 16.852], [-17.436, 2.642, 19.211], [-15.739, 5.5, 19.237], [-1.082, 2.608, 19.098], [-19.069, 5.43, 19.115], [-4.36, 2.636, 19.018], [-2.716, 5.419, 19.033], [-7.612, 2.683, 18.996], [-5.983, 5.45, 18.975], [-10.878, 2.71, 19.05], [-9.232, 5.492, 19.023], [-14.085, 2.731, 19.228], [-12.46, 5.483, 19.138], [-17.444, 0.756, 21.698], [-15.772, 3.563, 21.706], [-1.097, 0.743, 21.65], [-19.106, 3.536, 21.674], [-4.343, 0.771, 21.609], [-2.735, 3.551, 21.631], [-7.596, 0.808, 21.602], [-5.978, 3.569, 21.599], [-10.832, 0.84, 21.665], [-9.217, 3.603, 21.631], [-14.097, 0.787, 21.72], [-12.435, 3.606, 21.698], [-17.386, 2.67, 24.198], [-15.775, 5.507, 24.248], [-1.129, 2.629, 24.178], [-19.082, 5.486, 24.212], [-4.394, 2.617, 24.202], [-2.727, 5.423, 24.273], [-7.651, 2.686, 24.202], [-5.984, 5.458, 24.178], [-10.835, 2.678, 24.297], [-9.247, 5.432, 24.238], [-14.077, 2.698, 24.192], [-12.457, 5.461, 24.266]]}, "structure_relaxed_in_r2scan": {"lattice_angstrom": [[0.0, 5.561, 0.0], [-19.652, 0.0, 0.0], [6.58, 0.424, 43.562]], "species": ["Mg", "Mg", "Mg", "Mg", "Mg", "Mg", "Mg", "Mg", "Mg", "Mg", "Mg", "Mg", "P", "Ga", "As", "Ga", "Mg", "Mg", "Mg", "Mg", "Mg", "Mg", "Mg", "Mg", "Mg", "As", "As", "Ga", "Ga", "Mg", "As", "As", "Mg", "Ga", "As", "P", "Ga", "P", "P", "P", "P", "Ga", "Ga", "Ga", "Ga", "Ga", "Ga", "Ga", "Ga", "Ga", "As", "As", "As", "As", "As", "Ga", "P", "Ga", "P", "Ga", "P", "Ga", "P", "Ga", "P", "As", "Ga", "As", "Ga", "As", "Ga", "As", "Ga", "As", "Ga", "Ga", "P", "Ga", "P", "Ga", "P", "Ga", "P", "Ga", "P", "As", "Ga", "As", "Ga", "As", "Ga", "As", "Ga", "As", "Ga", "Ga", "P", "Ga", "P", "Ga", "P", "Ga", "P", "Ga", "P", "As", "Ga", "As", "Ga", "As", "Ga", "As", "Ga", "As", "Ga", "Ga", "P", "Ga", "P", "Ga", "P", "Ga", "P", "Ga", "P", "As", "As", "As", "As", "As", "Ga", "Ga", "Ga", "Ga", "Ga", "Ga", "Ga", "Ga", "Ga", "P", "P", "P", "Ga", "P", "P", "Mg", "As", "As", "Ga", "Ga", "Ga", "Mg", "As", "As", "As", "Mg", "Mg", "Mg", "Mg", "Mg", "Mg", "Mg", "Mg", "Mg", "Mg", "As", "Ga", "Mg", "Mg", "Mg", "Mg", "Mg", "Mg", "Mg", "Mg", "Mg", "Mg", "Mg", "Mg", "Mg", "Mg", "Mg", "Mg", "Mg", "Mg", "Mg", "Mg", "Mg", "Mg", "Mg", "Mg", "Mg", "Mg", "Mg", "Mg", "Mg", "Mg", "Mg", "Mg", "Mg", "Mg", "Mg", "Mg", "Mg", "Mg", "Mg", "Mg", "Mg", "Mg", "Mg", "Mg", "Mg", "Mg", "Mg", "Mg"], "cartesian_positions_angstrom": [[-6.021, 2.93, -16.938], [-2.681, 3.213, -16.835], [-12.682, 3.22, -16.758], [-14.254, 0.417, -16.725], [-9.362, 3.024, -16.731], [-0.981, 0.437, -16.719], [-17.422, 0.449, -16.614], [-19.126, 3.221, -16.644], [-11.0, 0.22, -16.425], [-7.78, 0.354, -16.435], [-4.152, 0.503, -16.507], [-15.832, 3.248, -16.413], [-5.886, 4.716, -15.22], [-1.65, 2.062, -14.551], [-13.694, 1.956, -14.437], [-18.668, 1.715, -14.293], [-11.035, 2.715, -14.263], [-4.35, 2.873, -14.212], [-7.647, 2.982, -14.217], [-13.47, 4.856, -13.972], [-18.02, 4.534, -13.936], [-1.889, 5.0, -13.689], [-16.08, 1.229, -13.647], [-9.609, 5.67, -13.463], [-5.906, 0.227, -12.982], [-15.767, 4.471, -12.185], [-11.59, 4.41, -12.052], [-17.816, 2.688, -11.858], [-9.769, 2.58, -11.842], [-1.949, 2.615, -11.828], [-3.952, 4.37, -11.89], [-0.007, 4.349, -11.884], [-13.687, 2.84, -11.806], [-5.876, 2.73, -11.792], [-7.884, 4.263, -11.792], [-13.751, 1.36, -9.83], [-15.735, 5.623, -9.969], [-17.678, 1.441, -9.826], [-5.885, 1.428, -9.778], [-9.826, 1.422, -9.768], [-1.966, 1.342, -9.729], [-11.775, 5.621, -9.869], [-19.636, 5.63, -9.826], [-3.921, 5.611, -9.761], [-7.863, 5.658, -9.752], [-13.767, 2.703, -7.886], [-17.666, 2.746, -7.847], [-1.947, 2.725, -7.835], [-5.896, 2.747, -7.806], [-9.836, 2.761, -7.819], [-15.714, 4.184, -7.95], [-11.806, 4.165, -7.9], [-19.63, 4.168, -7.868], [-7.859, 4.178, -7.831], [-3.928, 4.15, -7.831], [-15.714, 0.031, -5.934], [-17.673, 1.385, -5.897], [-11.805, 0.043, -5.917], [-13.761, 1.395, -5.898], [-7.866, 0.061, -5.877], [-9.835, 1.388, -5.886], [-3.92, 0.053, -5.889], [-5.896, 1.383, -5.876], [0.011, 0.045, -5.904], [-1.955, 1.389, -5.874], [-15.722, 4.171, -3.931], [-17.687, 2.732, -3.931], [-11.791, 4.171, -3.931], [-13.756, 2.732, -3.931], [-7.861, 4.171, -3.931], [-9.826, 2.732, -3.931], [-3.93, 4.171, -3.931], [-5.896, 2.732, -3.931], [0.0, 4.171, -3.931], [-1.965, 2.732, -3.931], [-15.722, 0.049, -1.965], [-17.687, 1.39, -1.965], [-11.791, 0.049, -1.965], [-13.756, 1.39, -1.965], [-7.861, 0.049, -1.965], [-9.826, 1.39, -1.965], [-3.93, 0.049, -1.965], [-5.896, 1.39, -1.965], [0.0, 0.049, -1.965], [-1.965, 1.39, -1.965], [-15.722, 4.171, 0.0], [-17.687, 2.732, 0.0], [-11.791, 4.171, 0.0], [-13.756, 2.732, 0.0], [-7.861, 4.171, 0.0], [-9.826, 2.732, 0.0], [-3.93, 4.171, 0.0], [-5.896, 2.732, 0.0], [0.0, 4.171, 0.0], [-1.965, 2.732, 0.0], [-15.722, 0.049, 1.965], [-17.687, 1.39, 1.965], [-11.791, 0.049, 1.965], [-13.756, 1.39, 1.965], [-7.861, 0.049, 1.965], [-9.826, 1.39, 1.965], [-3.93, 0.049, 1.965], [-5.896, 1.39, 1.965], [0.0, 0.049, 1.965], [-1.965, 1.39, 1.965], [-15.722, 4.171, 3.931], [-17.687, 2.732, 3.931], [-11.791, 4.171, 3.931], [-13.756, 2.732, 3.931], [-7.861, 4.171, 3.931], [-9.826, 2.732, 3.931], [-3.93, 4.171, 3.931], [-5.896, 2.732, 3.931], [0.0, 4.171, 3.931], [-1.965, 2.732, 3.931], [-15.724, 0.01, 5.949], [-17.68, 1.378, 5.898], [-11.808, 0.036, 5.91], [-13.767, 1.377, 5.892], [-7.867, 0.068, 5.871], [-9.839, 1.384, 5.875], [-3.928, 0.063, 5.873], [-5.896, 1.391, 5.867], [0.015, 0.029, 5.918], [-1.956, 1.376, 5.874], [-3.931, 4.175, 7.818], [-7.863, 4.183, 7.815], [-19.649, 4.134, 7.892], [-11.805, 4.152, 7.883], [-15.723, 4.126, 7.956], [-5.899, 2.766, 7.788], [-9.826, 2.762, 7.796], [-1.972, 2.741, 7.803], [-17.683, 2.668, 7.894], [-13.766, 2.674, 7.881], [-3.963, 5.632, 9.751], [-7.848, 5.645, 9.745], [-11.745, 5.649, 9.813], [-0.054, 5.597, 9.847], [-5.902, 1.422, 9.72], [-1.998, 1.402, 9.744], [-9.792, 1.438, 9.742], [-15.704, 5.573, 9.961], [-17.707, 1.302, 9.828], [-13.74, 1.353, 9.841], [-13.553, 2.918, 11.78], [-4.037, 4.261, 11.803], [-7.756, 4.319, 11.818], [-2.143, 2.618, 11.768], [-5.934, 2.565, 11.793], [-9.648, 2.627, 11.796], [-17.932, 2.746, 11.814], [-11.476, 4.447, 11.966], [-0.303, 4.439, 12.026], [-15.798, 4.285, 12.174], [-2.383, 5.677, 13.47], [-9.494, 5.702, 13.523], [-5.944, 5.691, 13.552], [-18.001, 4.939, 13.851], [-12.746, 0.298, 13.876], [-4.182, 2.729, 14.024], [-15.428, 2.252, 14.112], [-7.776, 2.76, 14.017], [-11.139, 2.828, 14.104], [-0.947, 2.84, 14.169], [-18.115, 2.02, 14.42], [-15.245, 5.056, 14.643], [-4.264, 0.687, 16.275], [-7.651, 0.763, 16.304], [-0.938, 0.629, 16.398], [-10.926, 0.848, 16.44], [-12.728, 3.743, 16.495], [-5.974, 3.565, 16.404], [-9.349, 3.682, 16.456], [-2.602, 3.515, 16.547], [-17.29, 0.702, 16.584], [-14.09, 0.954, 16.744], [-18.986, 3.478, 16.661], [-15.864, 3.574, 16.846], [-17.449, 2.646, 19.21], [-15.745, 5.519, 19.233], [-1.054, 2.624, 19.106], [-19.071, 5.426, 19.084], [-4.36, 2.66, 19.04], [-2.696, 5.449, 19.03], [-7.611, 2.71, 18.994], [-5.98, 5.479, 18.97], [-10.876, 2.724, 19.068], [-9.218, 5.512, 19.009], [-14.066, 2.749, 19.223], [-12.44, 5.507, 19.161], [-17.47, 0.762, 21.733], [-15.774, 3.572, 21.735], [-1.092, 0.763, 21.672], [-19.113, 3.557, 21.694], [-4.358, 0.777, 21.657], [-2.731, 3.568, 21.676], [-7.594, 0.81, 21.628], [-5.989, 3.581, 21.623], [-10.824, 0.838, 21.717], [-9.218, 3.614, 21.67], [-14.08, 0.784, 21.756], [-12.425, 3.606, 21.726], [-17.421, 2.678, 24.256], [-15.787, 5.518, 24.343], [-1.101, 2.633, 24.247], [-19.086, 5.484, 24.292], [-4.392, 2.638, 24.274], [-2.722, 5.439, 24.368], [-7.649, 2.685, 24.289], [-5.981, 5.464, 24.266], [-10.816, 2.692, 24.339], [-9.242, 5.442, 24.288], [-14.087, 2.72, 24.244], [-12.443, 5.486, 24.34]]}}, {"contact_face": "(10-11)", "contact_strains_percent": [-1.2, -4.8], "area_angstrom2": 87.4, "formula": "As29Ga49Mg55P26", "electron_barrier_eV": 0.94, "hole_barrier_eV": 0.87, "interface_energy_J_per_m2": -0.02, "rough_electron_barriers_at_the_semiconductors_upper_and_lower_faces_from_the_field_in_its_middle_eV": [0.64, 1.23], "k_mesh": [4, 4, 1], "largest_force_eV_per_angstrom": 0.036, "relaxation_settled": true, "thickest_mixed_layer_angstrom": 3.4, "contact_atoms": 55, "contact_atoms_over_3.6_angstrom_from_the_semiconductors": 27, "structure_from_the_learned_potential": {"lattice_angstrom": [[7.861, 5.561, 0.0], [-7.861, 5.561, 0.0], [-0.596, -6.109, 39.945]], "species": ["Mg", "Mg", "Mg", "Mg", "Mg", "Mg", "Mg", "Mg", "Mg", "Mg", "P", "Mg", "Mg", "Mg", "Mg", "Mg", "Mg", "Mg", "Mg", "Mg", "As", "Ga", "Ga", "As", "As", "Ga", "As", "Mg", "P", "P", "P", "P", "Ga", "Ga", "Ga", "Ga", "Ga", "Ga", "Ga", "Ga", "As", "As", "As", "As", "Ga", "P", "Ga", "P", "Ga", "P", "Ga", "P", "As", "Ga", "As", "Ga", "As", "Ga", "As", "Ga", "Ga", "P", "Ga", "P", "Ga", "P", "Ga", "P", "As", "Ga", "As", "Ga", "As", "Ga", "As", "Ga", "Ga", "P", "Ga", "P", "Ga", "P", "Ga", "P", "As", "Ga", "As", "Ga", "As", "Ga", "As", "Ga", "Ga", "P", "Ga", "P", "Ga", "P", "Ga", "P", "As", "As", "As", "As", "Ga", "Ga", "Ga", "Ga", "Ga", "Ga", "Ga", "Ga", "P", "P", "P", "P", "Mg", "Ga", "Mg", "As", "As", "Mg", "Mg", "As", "As", "Mg", "Ga", "P", "Mg", "As", "Mg", "Mg", "Mg", "Mg", "Mg", "Mg", "Mg", "Mg", "Mg", "Mg", "Mg", "Mg", "Mg", "Mg", "Mg", "Mg", "Mg", "Mg", "Mg", "Mg", "Mg", "Mg", "Mg", "Mg", "Mg", "Mg", "Mg", "Mg", "Mg"], "cartesian_positions_angstrom": [[0.015, 7.565, -17.419], [3.247, 7.579, -17.329], [-3.186, 7.568, -17.425], [1.574, 1.948, -17.442], [-1.5, 1.966, -17.318], [1.62, 4.848, -16.304], [-1.612, 4.849, -16.277], [4.686, 5.101, -16.023], [-4.642, 5.099, -16.05], [0.034, 10.754, -15.967], [0.011, 6.41, -15.084], [1.644, 8.35, -14.714], [-1.618, 8.36, -14.719], [3.145, 2.544, -14.679], [-3.132, 2.636, -14.556], [0.033, 2.601, -14.358], [6.122, 5.678, -13.226], [-5.984, 5.599, -13.224], [-1.992, 5.705, -13.274], [1.903, 5.673, -13.269], [4.03, 4.462, -12.06], [2.058, 8.152, -11.936], [-2.07, 8.18, -11.947], [0.017, 9.718, -11.883], [-3.91, 4.27, -11.93], [-1.923, 2.651, -11.904], [-0.095, 4.379, -11.952], [1.995, 2.846, -11.752], [1.982, 6.993, -9.83], [-1.994, 7.013, -9.827], [5.926, 6.973, -9.834], [-5.884, 6.88, -9.8], [3.95, 5.632, -9.876], [0.006, 11.118, -9.822], [-3.905, 5.577, -9.814], [-0.017, 5.67, -9.84], [1.969, 2.71, -7.87], [-1.935, 2.734, -7.851], [1.972, 8.3, -7.844], [-1.984, 8.306, -7.838], [3.921, 4.18, -7.902], [0.016, 4.186, -7.891], [-0.008, 9.714, -7.844], [-3.906, 4.148, -7.854], [-3.93, 5.604, -5.898], [1.968, 6.944, -5.89], [0.006, 0.047, -5.894], [-1.968, 6.944, -5.89], [0.003, 5.601, -5.905], [5.902, 6.944, -5.894], [3.931, 5.599, -5.913], [-5.893, 6.953, -5.889], [-3.93, 4.171, -3.931], [1.965, 8.293, -3.931], [0.0, 9.732, -3.931], [-1.965, 8.293, -3.931], [0.0, 4.171, -3.931], [-1.965, 2.732, -3.931], [3.93, 4.171, -3.931], [1.965, 2.732, -3.931], [-3.93, 5.61, -1.965], [1.965, 6.951, -1.965], [0.0, 0.049, -1.965], [-1.965, 6.951, -1.965], [0.0, 5.61, -1.965], [5.896, 6.951, -1.965], [3.93, 5.61, -1.965], [-5.896, 6.951, -1.965], [-3.93, 4.171, 0.0], [1.965, 8.293, 0.0], [0.0, 9.732, 0.0], [-1.965, 8.293, 0.0], [0.0, 4.171, 0.0], [-1.965, 2.732, 0.0], [3.93, 4.171, 0.0], [1.965, 2.732, 0.0], [-3.93, 5.61, 1.965], [1.965, 6.951, 1.965], [0.0, 0.049, 1.965], [-1.965, 6.951, 1.965], [0.0, 5.61, 1.965], [5.896, 6.951, 1.965], [3.93, 5.61, 1.965], [-5.896, 6.951, 1.965], [-3.93, 4.171, 3.931], [1.965, 8.293, 3.931], [0.0, 9.732, 3.931], [-1.965, 8.293, 3.931], [0.0, 4.171, 3.931], [-1.965, 2.732, 3.931], [3.93, 4.171, 3.931], [1.965, 2.732, 3.931], [-3.917, 5.598, 5.899], [1.955, 6.961, 5.894], [-0.023, 0.036, 5.91], [-1.955, 6.949, 5.895], [0.002, 5.612, 5.871], [5.874, 6.941, 5.903], [3.916, 5.612, 5.88], [-5.898, 6.917, 5.894], [-0.035, 4.091, 7.794], [3.952, 4.099, 7.821], [-3.942, 4.175, 7.891], [-0.006, 9.783, 7.941], [1.962, 2.721, 7.813], [1.935, 8.33, 7.832], [-1.913, 8.266, 7.861], [-2.011, 2.685, 7.884], [-0.035, 5.51, 9.702], [3.909, 5.583, 9.687], [-3.84, 5.608, 9.851], [-0.1, 11.221, 9.937], [1.882, 6.929, 9.706], [-1.914, 6.987, 9.854], [-5.863, 7.08, 9.912], [5.819, 7.026, 9.923], [-2.343, 8.471, 11.865], [2.038, 3.118, 11.877], [3.368, 7.419, 11.641], [0.05, 4.456, 11.92], [-3.742, 4.285, 12.013], [0.308, 7.168, 12.061], [-5.83, 5.725, 12.035], [-0.158, 9.989, 12.197], [3.829, 4.787, 12.103], [-1.659, 2.608, 12.314], [1.988, 8.738, 13.564], [-5.625, 7.402, 13.917], [5.693, 5.417, 14.079], [-1.818, 7.263, 14.112], [-3.815, 5.466, 14.374], [-0.56, 5.023, 14.447], [2.505, 5.904, 14.31], [-7.066, 5.444, 14.718], [-2.152, 2.596, 15.615], [-3.776, 8.435, 15.564], [-0.389, 8.414, 15.904], [0.917, 2.813, 15.878], [2.71, 8.547, 16.111], [-5.272, 5.881, 17.347], [-0.622, 0.252, 17.259], [-2.178, 5.753, 17.117], [1.045, 5.785, 17.084], [4.161, 5.759, 17.003], [2.575, 3.322, 18.468], [-0.558, 3.295, 18.519], [-2.192, 8.836, 18.433], [1.012, 8.874, 18.553], [-3.62, 3.307, 18.601], [-3.67, 6.422, 19.925], [1.013, 0.842, 19.968], [-0.566, 6.345, 19.78], [2.577, 6.361, 19.78], [-2.157, 0.792, 19.883], [4.115, 3.889, 21.122], [1.007, 3.902, 21.232], [-0.606, 9.368, 21.049], [-5.257, 3.919, 21.14], [-2.11, 3.922, 21.256]]}, "structure_relaxed_in_r2scan": {"lattice_angstrom": [[7.861, 5.561, 0.0], [-7.861, 5.561, 0.0], [-0.579, -6.139, 39.9]], "species": ["Mg", "Mg", "Mg", "Mg", "Mg", "Mg", "Mg", "Mg", "Mg", "Mg", "P", "Mg", "Mg", "Mg", "Mg", "Mg", "Mg", "Mg", "Mg", "Mg", "As", "Ga", "Ga", "As", "As", "Ga", "As", "Mg", "P", "P", "P", "P", "Ga", "Ga", "Ga", "Ga", "Ga", "Ga", "Ga", "Ga", "As", "As", "As", "As", "Ga", "P", "Ga", "P", "Ga", "P", "Ga", "P", "As", "Ga", "As", "Ga", "As", "Ga", "As", "Ga", "Ga", "P", "Ga", "P", "Ga", "P", "Ga", "P", "As", "Ga", "As", "Ga", "As", "Ga", "As", "Ga", "Ga", "P", "Ga", "P", "Ga", "P", "Ga", "P", "As", "Ga", "As", "Ga", "As", "Ga", "As", "Ga", "Ga", "P", "Ga", "P", "Ga", "P", "Ga", "P", "As", "As", "As", "As", "Ga", "Ga", "Ga", "Ga", "Ga", "Ga", "Ga", "Ga", "P", "P", "P", "P", "Mg", "Ga", "Mg", "As", "As", "Mg", "Mg", "As", "As", "Mg", "Ga", "P", "Mg", "As", "Mg", "Mg", "Mg", "Mg", "Mg", "Mg", "Mg", "Mg", "Mg", "Mg", "Mg", "Mg", "Mg", "Mg", "Mg", "Mg", "Mg", "Mg", "Mg", "Mg", "Mg", "Mg", "Mg", "Mg", "Mg", "Mg", "Mg", "Mg", "Mg"], "cartesian_positions_angstrom": [[0.019, 7.595, -17.419], [3.254, 7.62, -17.297], [-3.212, 7.598, -17.429], [1.577, 1.968, -17.453], [-1.492, 1.984, -17.326], [1.618, 4.863, -16.302], [-1.603, 4.86, -16.261], [4.689, 5.106, -16.035], [-4.663, 5.126, -16.064], [0.046, 10.81, -15.964], [0.012, 6.456, -15.089], [1.66, 8.361, -14.714], [-1.633, 8.379, -14.699], [3.125, 2.574, -14.688], [-3.105, 2.718, -14.55], [0.029, 2.656, -14.399], [6.143, 5.691, -13.228], [-5.996, 5.608, -13.247], [-1.988, 5.678, -13.29], [1.888, 5.645, -13.284], [4.037, 4.466, -12.059], [2.054, 8.132, -11.924], [-2.071, 8.16, -11.93], [0.015, 9.694, -11.878], [-3.912, 4.254, -11.912], [-1.935, 2.632, -11.878], [-0.102, 4.36, -11.942], [2.001, 2.845, -11.729], [1.979, 6.973, -9.817], [-1.998, 6.998, -9.809], [5.928, 6.958, -9.812], [-5.885, 6.872, -9.781], [3.95, 5.623, -9.88], [0.009, 11.111, -9.833], [-3.908, 5.571, -9.815], [-0.022, 5.662, -9.843], [1.968, 2.705, -7.868], [-1.936, 2.728, -7.848], [1.968, 8.291, -7.849], [-1.983, 8.302, -7.837], [3.919, 4.176, -7.896], [0.015, 4.181, -7.889], [-0.007, 9.71, -7.846], [-3.91, 4.141, -7.851], [-3.93, 5.603, -5.905], [1.968, 6.946, -5.885], [0.005, 0.046, -5.901], [-1.968, 6.944, -5.885], [0.004, 5.605, -5.91], [5.902, 6.943, -5.886], [3.93, 5.602, -5.917], [-5.893, 6.951, -5.883], [-3.93, 4.171, -3.931], [1.965, 8.293, -3.931], [0.0, 9.732, -3.931], [-1.965, 8.293, -3.931], [0.0, 4.171, -3.931], [-1.965, 2.732, -3.931], [3.93, 4.171, -3.931], [1.965, 2.732, -3.931], [-3.93, 5.61, -1.965], [1.965, 6.951, -1.965], [0.0, 0.049, -1.965], [-1.965, 6.951, -1.965], [0.0, 5.61, -1.965], [5.896, 6.951, -1.965], [3.93, 5.61, -1.965], [-5.896, 6.951, -1.965], [-3.93, 4.171, 0.0], [1.965, 8.293, 0.0], [0.0, 9.732, 0.0], [-1.965, 8.293, 0.0], [0.0, 4.171, 0.0], [-1.965, 2.732, 0.0], [3.93, 4.171, 0.0], [1.965, 2.732, 0.0], [-3.93, 5.61, 1.965], [1.965, 6.951, 1.965], [0.0, 0.049, 1.965], [-1.965, 6.951, 1.965], [0.0, 5.61, 1.965], [5.896, 6.951, 1.965], [3.93, 5.61, 1.965], [-5.896, 6.951, 1.965], [-3.93, 4.171, 3.931], [1.965, 8.293, 3.931], [0.0, 9.732, 3.931], [-1.965, 8.293, 3.931], [0.0, 4.171, 3.931], [-1.965, 2.732, 3.931], [3.93, 4.171, 3.931], [1.965, 2.732, 3.931], [-3.924, 5.6, 5.904], [1.953, 6.966, 5.892], [-0.025, 0.042, 5.913], [-1.959, 6.949, 5.888], [-0.0, 5.613, 5.878], [5.875, 6.952, 5.901], [3.916, 5.619, 5.883], [-5.902, 6.926, 5.887], [-0.042, 4.107, 7.798], [3.944, 4.107, 7.811], [-3.952, 4.181, 7.887], [-0.011, 9.792, 7.935], [1.951, 2.728, 7.812], [1.929, 8.329, 7.842], [-1.923, 8.272, 7.855], [-2.015, 2.692, 7.894], [-0.047, 5.526, 9.718], [3.91, 5.572, 9.697], [-3.877, 5.616, 9.854], [-0.109, 11.221, 9.953], [1.884, 6.922, 9.706], [-1.94, 6.984, 9.828], [-5.887, 7.086, 9.888], [5.809, 7.031, 9.914], [-2.335, 8.472, 11.848], [2.032, 3.123, 11.879], [3.402, 7.422, 11.64], [0.051, 4.468, 11.922], [-3.74, 4.307, 12.016], [0.328, 7.188, 12.109], [-5.836, 5.75, 12.046], [-0.164, 10.006, 12.206], [3.836, 4.776, 12.086], [-1.669, 2.617, 12.346], [2.047, 8.745, 13.568], [-5.612, 7.41, 13.918], [5.714, 5.408, 14.084], [-1.797, 7.249, 14.09], [-3.804, 5.462, 14.397], [-0.548, 5.009, 14.466], [2.59, 5.877, 14.362], [-7.03, 5.432, 14.763], [-2.191, 2.585, 15.606], [-3.75, 8.449, 15.591], [-0.41, 8.404, 15.921], [0.929, 2.802, 15.895], [2.684, 8.523, 16.145], [-5.263, 5.873, 17.364], [-0.623, 0.238, 17.268], [-2.182, 5.751, 17.131], [1.061, 5.772, 17.097], [4.163, 5.748, 17.041], [2.57, 3.334, 18.471], [-0.551, 3.298, 18.52], [-2.186, 8.829, 18.437], [1.02, 8.878, 18.545], [-3.597, 3.274, 18.562], [-3.657, 6.415, 19.917], [1.021, 0.841, 19.953], [-0.563, 6.35, 19.746], [2.584, 6.361, 19.747], [-2.149, 0.796, 19.866], [4.118, 3.886, 21.108], [1.012, 3.913, 21.23], [-0.59, 9.366, 21.002], [-5.236, 3.893, 21.111], [-2.098, 3.909, 21.229]]}}], "notes_on_the_results": {"notes": ["in cells 1, 2 and 4 the two interfaces together are rich in the semiconductor's anions, as the search could choose among a face's endings and add atoms; a real contact with fewer to draw on could have another barrier", "in all of its cells the two crystals have mixed, so the interface isn't abrupt: the barrier there is that of the mixed layer found, and not of the contact's own crystal and face, and the interface energy includes the heat of that reaction, as far as this thin cell and short search let it go", "the search could add or remove atoms at the chemical potentials given, as if from a reservoir, and the interface energy includes what that gained; had the two crystals been their only source, with pure elements left over or the alloy's proportions shifted, the same cells would give 0.13 J/m², or less if those elements reacted in turn", "in cell 4 the thin contact has sheared, changed its structure or lost its order, as most atoms in its middle have left its crystal's sites, and the interface energy includes what that gained"]}, "run_times": ["structure search with the learned potential PET-MAD, 4 runs (159 to 215 atoms): 652 to 999 s each on 16 vCPUs (AMD EPYC).", "r²SCAN relaxation in our DFT code, 4 runs (159 to 215 atoms): 157 to 412 s each on 16 vCPUs (AMD EPYC).", "r²SCAN single point in our DFT code (181 atoms): 846 s on 60 vCPUs (Intel Xeon).", "r²SCAN single point in our DFT code, 2 runs (208 to 215 atoms): 191 to 198 s each on 60 vCPUs (AMD EPYC).", "r²SCAN single point in our DFT code (159 atoms): 390 s on 16 vCPUs (Intel Xeon)."]}